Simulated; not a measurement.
{"step": "CH3N(CH2)CH2CN(CH3)CH3* → CH3N(CH)CH2CN(CH3)CH3* + H*", "face": "Co(0001)", "about": "Part of a network of reactions for the thermal atomic layer deposition of Co on itself. The slab was cut from the crystal at rev-vdW-DF2's lattice (a = 2.478, c = 4.003 Å), and is 6.0 Å thick, with its lowest 50% of atoms held. It's a magnet in rev-vdW-DF2, with up to 1.7 μB on an atom, and the learned potentials that proposed its structures take no spin. In rev-vdW-DF2's tests of this slab with Cl, CO and an adatom, a finer k-mesh than the energies' moved an energy of adsorption by up to 0.02 eV (1.2%), a wider cell (where the site was the same) by 0.01 eV (0.7%), and more held layers by 0.02 eV (0.9%), where the percentages are of those energies' mean size. r²SCAN+rVV10 makes the clean slab a stronger magnet than rev-vdW-DF2 does (1.80 μB an atom against 1.67), and can stand apart on it: counted from CH₄ and H₂, it puts a C atom 0.67 eV higher, against at most 0.13 on the pure metals without spin.", "method": "Plane-wave PAW DFT in our DFT code. rev-vdW-DF2 made the structures and vibrations, from starts that learned potentials proposed, and r²SCAN+rVV10, optB88-vdW and RPBE are single points on those structures. optB88-vdW is close kin to rev-vdW-DF2, so their agreement shows little, and RPBE has no dispersion, so it binds large fragments too weakly. A star marks what is adsorbed. Each fragment is alone in its cell on a clean face, where a film that grows is crowded and rough. Energies are electronic, with no zero-point energy unless they say so. The slab is Co64, with its lowest 32 atoms held, in a cell of 0.85 nm² by 22.5 Å, with a dipole correction. Its k-mesh is 2×2 shifted for structures and 3×3 shifted for energies, which are extrapolated from a Gaussian smearing of 0.2 eV. Each energy had a search for lower electronic states. rev-vdW-DF2's also tested for a magnet, and the other methods have spin only where it found one. Wavenumbers are with the slab held still, so by the reduced mass the stretch of a bond to one of its atoms is too low, by up to about half where that atom is much the lighter. Reactants and products are each at their lowest found, and apart, from runs that aren't among those timed here. Atoms count as bonded within 1.22 times the sum of their covalent radii plus 0.1 Å, and hollows of different stacking aren't told apart.", "search": "The learned potential PET-MAD began 18 scans and 40 guesses with the bonds half made, and refined the lowest, which it also tried at 24 other places. Another learned potential climbed from 32 copies of the lowest tops. DFT tried 1 of the lowest paths, and a lower one may exist. Moves between sites and conformers are taken to be faster than the step. One calculator jumped between all these structures, which is the likely cause of any warning on its trajectory's energy.", "known_errors": ["Against 15 barriers of small molecules on Ru, Rh, Ir and NiAl, derived from measurements (three are those of functionals that match molecular beams, one of them RPBE), the mean absolute error was 0.41 eV (46% of the mean size) in rev-vdW-DF2, 0.50 (55%) in r²SCAN+rVV10, 0.35 (39%) in optB88-vdW and 0.16 (18%) in RPBE. On average rev-vdW-DF2 put the 7 from the gas 0.56 eV (77%) too low, the 5 splittings on the surface 0.29 eV (31%) too low and the 3 recombinations 0.28 eV (22%) too high. In rev-vdW-DF2, 29 differences between them of over 0.2 eV (0.87 on average) were 58% off, and 86% had the right sign. So rev-vdW-DF2 missed our pass mark (0.2 eV and 25%, with differences under 50% off and 85% right in sign). RPBE met it. Trends between faces are barely tested. No measured case had a halogen, a precursor or a large ligand, or was on Mo or a silicide.", "A random 162 steps were searched again on PET-MAD alone, about three times as hard and from another seed. In rev-vdW-DF2 its top was over 0.1 eV lower (about 14% of a typical barrier) in 24, and that much higher in 11. Only 10 of the lower ones were converged saddles that lead to the products, and those were at most 0.5 eV lower.", "As a test of the program alone, VASP made r²SCAN+rVV10 single points on the same structures for 1099 steps of smaller fragments without spin. Its barriers differed from our DFT code's by a mean 0.004 eV (0.6% of their mean size), and by at most 0.03."], "outcome": "The top is a saddle that was converged on DFT's forces, with a negative curvature along its mode. DFT relaxations from its two sides gave the structures before and after it. Those could stop at 0.05 eV/Å, so either may be a shelf and no true minimum.", "top_above_the_reactants_eV": {"rev-vdW-DF2": 0.32, "r²SCAN+rVV10": 0.49, "optB88-vdW": 0.37, "RPBE": 0.36, "range": "0.17 eV, 44% of their mean size (0.17 eV without RPBE)"}, "reaction_energy_eV": {"rev-vdW-DF2": -0.18, "r²SCAN+rVV10": -0.11, "optB88-vdW": -0.09, "RPBE": -0.11, "range": "0.09 eV, 73% of their mean size (0.09 eV without RPBE)", "signs": "agree"}, "rates": {"about": "By transition-state theory, at kT/h over the highest in free energy of the top and the two sides, with no tunnelling, diffusion or count of equivalent paths. Where two fragments meet, a constant is per site, and is to be multiplied by both coverages. The adsorbate's atoms vibrate harmonically on a rigid slab, with imaginary modes and those under 50 cm⁻¹ raised to that, which understates the entropy of what is loosely bound.", "°C": [200, 300, 400], "forward": {"rev-vdW-DF2_zero_point_change_to_the_top_eV": -0.11, "rev-vdW-DF2_prefactor_over_the_top_at_300_°C_per_s": "4.0e+12", "log10_rate_constant_per_s": {"rev-vdW-DF2": [10.3, 10.8, 11.1], "r²SCAN+rVV10": [8.5, 9.2, 9.8], "optB88-vdW": [9.8, 10.3, 10.7], "RPBE": [9.8, 10.3, 10.7], "range": [1.8, 1.6, 1.3], "range_without_RPBE": [1.8, 1.6, 1.3]}}, "backward": {"rev-vdW-DF2_zero_point_change_to_the_top_eV": 0.02, "rev-vdW-DF2_prefactor_over_the_top_at_300_°C_per_s": "6.2e+12", "log10_rate_constant_per_s": {"rev-vdW-DF2": [7.3, 8.3, 9.0], "r²SCAN+rVV10": [6.2, 7.4, 8.2], "optB88-vdW": [7.7, 8.7, 9.3], "RPBE": [7.5, 8.5, 9.2], "range": [1.5, 1.3, 1.1], "range_without_RPBE": [1.5, 1.3, 1.1]}}}, "in_rev-vdW-DF2": {"apart": {"CH3N(CH2)CH2CN(CH3)CH3*": "C to 3 Co; N to 1 Co (×2); C to 2 Co", "CH3N(CH)CH2CN(CH3)CH3*": "C to 3 Co (×2); H to 1 Co; N to 1 Co (×2)", "H*": "H to 3 Co"}, "along_the_path": {"before": {"eV_against_the_top_on_the_structures_mesh": -0.32, "parting_C1–H2_Å": 1.15, "bonded": "C to 2 Co; H to 1 Co; N to 1 Co (×2); C to 3 Co"}, "top": {"eV_against_the_top_on_the_structures_mesh": 0.0, "parting_C1–H2_Å": 1.61, "bonded": "C to 2 Co; H to 1 Co; N to 1 Co (×2); C to 3 Co"}, "after": {"eV_against_the_top_on_the_structures_mesh": -0.48, "parting_C1–H2_Å": 2.59, "bonded": "C to 2 Co; H to 3 Co; N to 1 Co (×2); C to 3 Co"}}, "at_the_top": {"bonds_to_the_slab_Å": {"C1–Co(s)": [1.9, 1.97], "H2–Co(s)": [1.52], "N4–Co(s)": [2.08], "C12–Co(s)": [1.94, 1.96, 2.33], "N13–Co(s)": [2.05]}, "own_bonds_Å": {"C1–N4": 1.49, "N4–C5": 1.47, "N4–C9": 1.47, "C9–C12": 1.53, "C12–N13": 1.48, "N13–C14": 1.48, "N13–C18": 1.48}, "bader_charge_e": -0.77, "bader_charges_e": {"C1": -0.04, "N4": -0.94, "C5": 0.3, "C9": 0.31, "C12": -0.06, "N13": -0.96, "C14": 0.29, "C18": 0.29}, "work_function_eV": {"clean": 5.21, "with_it": 3.47}, "d_band_centre_of_the_bonded_atoms_when_clean_eV": -1.39, "moment_of_the_cell_μB": {"clean": 106.89, "with_it": 104.01}, "largest_move_of_a_slab_atom_Å": 0.21, "wavenumbers_cm-1": "853i 94 118 124 171 184 211 233 251 256 273 290 299 346 386 426 458 475 557 576 587 633 801 825 915 924 953 968 988 1003 1068 1078 1102 1123 1137 1159 1167 1200 1228 1290 1364 1383 1389 1404 1416 1422 1424 1426 1433 1440 1836 2798 2844 2871 2878 2881 2933 2936 2957 2974 2996 3002 3013", "structure_Å": "C1 0.00 0.00 1.59; H2 -0.90 -1.33 1.47; H3 -0.58 0.40 2.45; N4 1.30 -0.55 2.06; C5 1.22 -1.66 3.02; H6 0.67 -2.49 2.58; H7 2.24 -2.00 3.26; H8 0.71 -1.32 3.95; C9 2.02 0.61 2.61; H10 1.51 0.92 3.56; H11 3.06 0.34 2.85; C12 1.88 1.71 1.55; N13 1.88 3.08 2.09; C14 0.68 3.44 2.89; H15 -0.22 3.10 2.37; H16 0.65 4.54 2.99; H17 0.73 2.98 3.90; C18 3.08 3.44 2.86; H19 3.11 4.53 3.01; H20 3.98 3.12 2.31; H21 3.08 2.94 3.85; Co(s) -0.73 -0.83 0.04; Co(s) 0.52 1.31 0.21; Co(s) 1.83 -0.88 0.08; Co(s) 3.04 1.34 0.03; Co(s) 1.79 3.51 0.08"}}, "run_times": ["a search for a fragment's poses with the learned potential PET-MAD (85 atoms): 693 s on 16 vCPUs (AMD EPYC).", "a search for a step's saddles with the learned potential PET-MAD (85 atoms): 433 s on 16 vCPUs (Intel Xeon).", "rev-vdW-DF2 search for a saddle and its ends in our DFT code, with the learned potential PET-MAD choosing the steps (85 atoms): 595 s on 16 vCPUs (AMD EPYC).", "rev-vdW-DF2 relaxation of a slab in our DFT code (64 atoms): 82 s on 16 vCPUs (Intel Xeon).", "rev-vdW-DF2 single point on a slab in our DFT code, with a search for lower electronic states, 3 runs (64 to 85 atoms): 138 to 323 s each on 16 vCPUs (Intel Xeon).", "r²SCAN+rVV10 single point on a slab in our DFT code, with a search for lower electronic states, 2 runs (64 to 85 atoms): 241 to 318 s each on 16 vCPUs (AMD EPYC).", "optB88-vdW single point on a slab in our DFT code, with a search for lower electronic states, 2 runs (64 to 85 atoms): 167 to 277 s each on 16 vCPUs (AMD EPYC, Intel Xeon).", "RPBE single point on a slab in our DFT code, with a search for lower electronic states, 2 runs (64 to 85 atoms): 124 to 209 s each on 16 vCPUs (AMD EPYC, Intel Xeon).", "searches for saddles and their ends with a learned potential, and not DFT (85 atoms): 15 s on one shared H100.", "rev-vdW-DF2 force constants of an adsorbate by finite differences in our DFT code, 4 runs (85 atoms): 622 to 1,666 s each on 16 vCPUs (AMD EPYC, Intel Xeon)."]}